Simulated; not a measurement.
{"material": "Cmcm YSi(001) on Fm-3m ErAs(100)", "family": "joints between two conductors", "design": {"substrate": "ErAs", "film": "YSi", "fit": 1}, "method": "One abrupt interface between two stoichiometric slabs in vacuum, at 0 K, with the film strained to the substrate. Indices are on the axes of each space group's standard setting. Each crystal was relaxed beforehand in r²SCAN+rVV10 in VASP. The learned potential PET-MAD ranked its faces and endings, and with D3 chose the arrangement, and but for magnetic metals and some other magnets set the film's thinning and inner displacements and each slab's far face, which DFT holds as they are. r²SCAN+rVV10 in our DFT code (PAW, 480 eV, dipole correction) relaxed up to 6 Å on each side of the interface, and the same atoms of each slab alone, for up to three pairs of endings. The values are those of the pair with the highest work of separation less the cost of its two cuts, which is the potential's less what the bare slabs gain in DFT.", "check_against_measurements": {"summary": "The works were compared with published values for 30 pairs. The 6 pairs of solid elements, whose values rest on estimated surface energies, were 0.27 J/m² off (root mean square), but the 24 of a metal on a carbide, nitride or boride, mostly measured as liquid drops and then raised by 28% (the median by which the solid metals' calculated surface energies exceed their liquids' measured surface tensions), were 1.3 J/m² too high on average, and their differences hardly beat predicting none (1.15 against 1.26 J/m²). The work functions of 41 faces, nearly all of elements, were 0.31 eV off, and 0.11 eV too low on average. Works between other compounds, and the distance, are unchecked. About a fifth of the library was added after this comparison: most of its magnets, ordered alloys and semimetals, every crystal of over 24 atoms, and those with Pr, Nd or a noble gas.", "properties": {"work of separation": {"bar": "missed, with an error in a change of 1.18 J/m², against a bar of 0.45 and 1.44 for predicting no change", "least_change_taken_as_resolved": "1.45 J/m²"}, "contact potential": {"bar": "missed, with an error in a change of 0.41 eV, against a bar of 0.30 and 0.82 for predicting no change", "least_change_taken_as_resolved": "0.45 eV"}}}, "known_limit": "Where our DFT code holds a lanthanide's 4f shell in the core, it uses pslibrary's PAW files with an added f projector. That projector was set by agreement with VASP, so a repeat in VASP isn't wholly independent.", "warnings": ["The 4f electrons of Er are held in the core, as for a trivalent atom, by pslibrary's PAW files with an added f projector that was set by agreement with VASP.", "Nothing tests how far the two crystals would react in time, or whether this interface could be grown. Other faces, endings or oxygen contents can give very different values."], "caution": "Some of these results are doubtful; see the notes after them.", "substrate": {"formula": "ErAs", "space_group": "Fm-3m", "lattice_lengths_A": [5.739, 5.739, 5.739], "face": "(100)", "cells_in_the_ending": 1, "outer_planes_before_relaxing": "ErAs, ErAs at 2.9 Å", "on_the_relaxed_bare_face": "each element's outermost atom lies at a depth of 0.0 Å for As and 0.2 Å for Er", "bare_work_function_eV": 4.08}, "film": {"formula": "YSi", "space_group": "Cmcm", "lattice_lengths_A": [4.276, 10.526, 3.837], "face": "(001)", "cells_in_the_ending": 1, "outer_planes_before_relaxing": "YSi, YSi at 1.9 Å", "on_the_relaxed_bare_face": "each element's outermost atom lies at a depth of 0.0 Å for Si and 0.1 Å for Y", "note": "The lattice lengths are the unstrained crystal's, and the bare levels the strained film's.", "bare_work_function_eV": 3.29}, "fit": "5 cells of YSi(001) on 7 of ErAs(100), with [110] along [001], in 115.3 Å² and 130 atoms; the film is strained by +2.4% and +0.0% in the plane and −0.6% along its normal", "values": {"work_of_separation_J_per_m2": 1.31, "shortest_distance_across_A": 2.83, "contact_potential_eV": -0.79}, "standard_errors": {}, "definitions": {"work_of_separation_J_per_m2": "The energy to part the interface into two relaxed slabs, with the film still strained.", "shortest_distance_across_A": "The shortest distance between an atom of the substrate and one of the film.", "contact_potential_eV": "The film's work function less the substrate's, on the bare faces that join."}, "search": ["the learned potential PET-MAD, with D3's dispersion, relaxed 32 placings, and has a work of separation of 1.36 J/m² for this one", "ErAs ends, before relaxing and in one cell of its face, in ErAs, ErAs at 2.9 Å", "YSi ends, before relaxing and in one cell of its face, in YSi, YSi at 1.9 Å", "the potential has no spin, and was given Y in place of Er"], "other_endings": [], "bonding": "shortest distance across 2.83 Å (Y–As, the film's atom first); contacts within 1.17 times their covalent radii and 0.7 Å of both atoms' shortest: Y–As 5.2 per nm² at 2.83–3.25 Å, Si–Er 4.3 per nm² at 2.97–3.43 Å, Y–Er 2.6 per nm² at 3.54–3.64 Å", "structure": {"cell_A": [[4.058, 4.058, 0.0], [-16.231, 12.173, 0.0], [0.0, 0.0, 38.4]], "symbols": "Er As Er As Er As Er As Er As Er As Er As Er As Er As Er As Er As Er As Er As Er As Er As Er As Er As Er As Er As Er As Er As Er As Er As Er As Er As Er As Er As Er As Er As Er As Er As Er As Er As Er As Er As Y Si Y Si Y Si Y Si Y Si Y Si Y Si Y Si Y Si Y Si Y Si Y Si Y Si Y Si Y Si Y Si Y Si Y Si Y Si Y Si Y Si Y Si Y Si Y Si Y Si Y Si Y Si Y Si Y Si Y Si", "substrate_atoms": 70, "positions_from_the_learned_potential_A": [[-12.18, 12.18, 7.29], [-10.15, 14.21, 7.14], [-10.15, 14.2, 10.09], [-12.18, 12.18, 10.13], [-12.17, 12.17, 13.02], [-10.14, 14.2, 13.02], [-10.11, 14.23, 15.9], [-12.15, 12.2, 15.86], [-12.1, 12.25, 18.61], [-10.01, 14.25, 18.8], [-8.12, 8.12, 7.29], [-6.09, 10.15, 7.14], [-6.09, 10.15, 10.09], [-8.12, 8.12, 10.13], [-8.12, 8.12, 13.02], [-6.09, 10.14, 13.02], [-6.09, 10.15, 15.92], [-8.12, 8.12, 15.97], [-8.11, 8.11, 18.93], [-6.08, 10.14, 18.86], [-8.12, 12.18, 7.29], [-10.15, 10.15, 7.14], [-10.15, 10.15, 10.09], [-8.12, 12.18, 10.13], [-8.12, 12.17, 13.02], [-10.14, 10.14, 13.02], [-10.16, 10.11, 15.94], [-8.13, 12.14, 15.89], [-8.21, 12.08, 18.74], [-10.29, 10.08, 18.96], [-4.06, 4.06, 7.29], [-2.03, 6.09, 7.14], [-2.03, 6.09, 10.09], [-4.06, 4.06, 10.13], [-4.06, 4.06, 13.02], [-2.03, 6.09, 13.02], [-2.05, 6.06, 15.91], [-4.08, 4.03, 15.88], [-4.15, 4.0, 18.69], [-2.13, 6.02, 18.86], [-4.06, 8.12, 7.29], [-6.09, 6.09, 7.14], [-6.09, 6.09, 10.09], [-4.06, 8.12, 10.13], [-4.06, 8.12, 13.02], [-6.09, 6.09, 13.02], [-6.07, 6.12, 15.91], [-4.04, 8.15, 15.91], [-3.93, 8.21, 18.74], [-5.97, 6.18, 18.79], [-0.0, 0.0, 7.29], [2.03, 2.03, 7.14], [2.03, 2.03, 10.09], [4.05, 4.06, 10.13], [0.0, 0.0, 13.02], [2.03, 2.03, 13.02], [2.03, 2.06, 15.92], [-16.21, 12.19, 15.98], [-16.1, 12.21, 18.91], [-14.11, 14.26, 18.83], [-0.0, 4.06, 7.29], [-2.03, 2.03, 7.14], [-2.03, 2.03, 10.09], [-0.0, 4.06, 10.13], [0.0, 4.06, 13.02], [-2.03, 2.03, 13.02], [-2.04, 2.0, 15.95], [-0.02, 4.03, 15.94], [-0.1, 3.98, 18.85], [-2.13, 1.96, 18.93], [-9.08, 9.23, 31.21], [-8.02, 12.02, 31.26], [-12.1, 10.32, 29.34], [-9.34, 11.48, 29.33], [-9.17, 9.19, 27.42], [-7.89, 12.08, 27.4], [-12.13, 10.32, 25.5], [-9.34, 11.49, 25.51], [-9.21, 9.22, 23.6], [-7.88, 12.11, 23.61], [-12.29, 10.21, 21.55], [-9.2, 11.5, 21.67], [-10.71, 13.28, 31.21], [-13.7, 12.02, 31.26], [-13.73, 14.38, 29.34], [-15.02, 11.48, 29.33], [-10.8, 13.25, 27.42], [-13.58, 12.08, 27.4], [-13.74, 14.35, 25.51], [-15.03, 11.47, 25.52], [-10.84, 13.18, 23.58], [-13.63, 12.04, 23.56], [-13.91, 14.3, 21.67], [-15.13, 11.44, 21.78], [-0.16, 1.11, 31.21], [0.91, 3.91, 31.26], [0.88, 6.26, 29.34], [-0.41, 3.37, 29.33], [-0.24, 1.07, 27.42], [1.03, 3.97, 27.4], [0.86, 6.28, 25.52], [-0.42, 3.38, 25.54], [-0.29, 1.08, 23.65], [1.04, 3.98, 23.64], [0.88, 6.2, 21.67], [-0.34, 3.42, 21.8], [-1.78, 5.17, 31.21], [-4.77, 3.91, 31.26], [-4.8, 6.26, 29.34], [-2.04, 7.43, 29.33], [-1.87, 5.13, 27.42], [-4.65, 3.97, 27.4], [-4.81, 6.26, 25.5], [-2.04, 7.43, 25.51], [-1.89, 5.15, 23.59], [-4.63, 3.99, 23.61], [-5.0, 6.16, 21.56], [-1.84, 7.41, 21.61], [-3.4, 9.23, 31.21], [-6.4, 7.97, 31.26], [-6.42, 10.32, 29.34], [-7.72, 7.43, 29.33], [-3.49, 9.19, 27.42], [-6.27, 8.02, 27.4], [-6.43, 10.31, 25.51], [-7.72, 7.42, 25.52], [-3.5, 9.12, 23.56], [-6.27, 8.0, 23.59], [-6.47, 10.26, 21.68], [-7.75, 7.43, 21.82]], "relaxed_positions_A": [[-12.18, 12.18, 7.29], [-10.15, 14.21, 7.14], [-10.15, 14.2, 10.09], [-12.18, 12.18, 10.13], [-12.17, 12.17, 13.02], [-10.14, 14.2, 13.02], [-10.11, 14.23, 15.86], [-12.14, 12.2, 15.83], [-12.09, 12.24, 18.54], [-10.0, 14.22, 18.74], [-8.12, 8.12, 7.29], [-6.09, 10.15, 7.14], [-6.09, 10.15, 10.09], [-8.12, 8.12, 10.13], [-8.12, 8.12, 13.02], [-6.09, 10.14, 13.02], [-6.09, 10.14, 15.88], [-8.12, 8.11, 15.93], [-8.09, 8.09, 18.83], [-6.07, 10.13, 18.79], [-8.12, 12.18, 7.29], [-10.15, 10.15, 7.14], [-10.15, 10.15, 10.09], [-8.12, 12.18, 10.13], [-8.12, 12.17, 13.02], [-10.14, 10.14, 13.02], [-10.15, 10.1, 15.88], [-8.13, 12.13, 15.86], [-8.21, 12.07, 18.66], [-10.29, 10.08, 18.88], [-4.06, 4.06, 7.29], [-2.03, 6.09, 7.14], [-2.03, 6.09, 10.09], [-4.06, 4.06, 10.13], [-4.06, 4.06, 13.02], [-2.03, 6.09, 13.02], [-2.05, 6.05, 15.86], [-4.08, 4.02, 15.85], [-4.17, 3.98, 18.61], [-2.16, 5.99, 18.79], [-4.06, 8.12, 7.29], [-6.09, 6.09, 7.14], [-6.09, 6.09, 10.09], [-4.06, 8.12, 10.13], [-4.06, 8.12, 13.02], [-6.09, 6.09, 13.02], [-6.08, 6.11, 15.86], [-4.04, 8.14, 15.87], [-3.95, 8.18, 18.63], [-5.98, 6.15, 18.72], [-0.0, 0.0, 7.29], [2.03, 2.03, 7.14], [2.03, 2.03, 10.09], [4.05, 4.06, 10.13], [0.0, 0.0, 13.02], [2.03, 2.03, 13.02], [2.04, 2.06, 15.87], [-16.2, 12.19, 15.94], [-16.07, 12.2, 18.82], [-14.1, 14.26, 18.76], [-0.0, 4.06, 7.29], [-2.03, 2.03, 7.14], [-2.03, 2.03, 10.09], [-0.0, 4.06, 10.13], [0.0, 4.06, 13.02], [-2.03, 2.03, 13.02], [-2.04, 1.99, 15.9], [-0.02, 4.03, 15.91], [-0.09, 3.96, 18.77], [-2.13, 1.96, 18.85], [-9.05, 9.26, 31.18], [-7.98, 12.06, 31.23], [-12.07, 10.36, 29.31], [-9.3, 11.52, 29.3], [-9.14, 9.22, 27.39], [-7.86, 12.12, 27.37], [-12.12, 10.34, 25.44], [-9.36, 11.5, 25.47], [-9.21, 9.23, 23.54], [-7.91, 12.11, 23.53], [-12.29, 10.21, 21.44], [-9.23, 11.5, 21.58], [-10.67, 13.32, 31.18], [-13.66, 12.06, 31.23], [-13.69, 14.41, 29.31], [-14.98, 11.52, 29.3], [-10.76, 13.28, 27.39], [-13.54, 12.12, 27.37], [-13.73, 14.38, 25.46], [-15.03, 11.48, 25.48], [-10.84, 13.2, 23.49], [-13.65, 12.05, 23.48], [-13.92, 14.31, 21.58], [-15.12, 11.47, 21.68], [-0.12, 1.14, 31.18], [0.94, 3.94, 31.23], [0.92, 6.3, 29.31], [-0.38, 3.4, 29.3], [-0.21, 1.11, 27.39], [1.07, 4.0, 27.37], [0.87, 6.31, 25.47], [-0.43, 3.39, 25.5], [-0.28, 1.09, 23.59], [1.02, 3.99, 23.57], [0.91, 6.21, 21.6], [-0.34, 3.45, 21.7], [-1.74, 5.2, 31.18], [-4.74, 3.94, 31.23], [-4.76, 6.3, 29.31], [-2.0, 7.46, 29.3], [-1.83, 5.16, 27.39], [-4.61, 4.0, 27.37], [-4.8, 6.28, 25.45], [-2.04, 7.45, 25.46], [-1.87, 5.18, 23.53], [-4.66, 4.01, 23.53], [-4.99, 6.18, 21.48], [-1.84, 7.43, 21.51], [-3.37, 9.26, 31.18], [-6.36, 8.0, 31.23], [-6.39, 10.36, 29.31], [-7.68, 7.46, 29.3], [-3.46, 9.22, 27.39], [-6.24, 8.06, 27.37], [-6.43, 10.34, 25.45], [-7.72, 7.43, 25.48], [-3.49, 9.15, 23.5], [-6.29, 8.02, 23.52], [-6.47, 10.28, 21.6], [-7.73, 7.46, 21.71]], "largest_force_eV_per_A": 0.019}, "notes_on_the_results": {"warnings": ["ErAs has few states at its Fermi level, which its faces, strain or doping can therefore move, and it's calculated without spin–orbit coupling."]}, "run_times": ["structure search with the learned potential PET-MAD and D3 (130 atoms): 186 s on 16 vCPUs (AMD EPYC).", "r²SCAN+rVV10 relaxation of a slab in our DFT code, 3 runs (60 to 130 atoms): 50 to 464 s each on 16 vCPUs (AMD EPYC).", "r²SCAN+rVV10 single point of a slab in our DFT code (130 atoms): 371 s on 60 vCPUs (AMD EPYC).", "r²SCAN+rVV10 single point of a slab in our DFT code, 2 runs (60 to 70 atoms): 162 to 294 s each on 16 vCPUs (AMD EPYC)."]}